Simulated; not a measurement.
{"formula": "ZrRhAu2", "space_group": "I-4m2", "property": "optical response and colour of a metal", "method": {"name": "r²SCAN", "program": "dft", "known_error": "In our tests on 21 metals, its reflectance near 633 nm missed the measured one by 4 percentage points in the median, but by 19 to 28 in copper, TiN and AuAl₂, and in an earlier test by 38 in VN."}, "notes": ["The spectrum is that of independent particles, without local fields or spin–orbit coupling. The free electrons' damping isn't calculated, but taken as 0.1 eV. The transitions between bands are smeared by 0.1 eV, and their lifetimes, which would smooth peaks and dips, are left out.", "A reflectance is a flat surface's at normal incidence, and the colour is that of its mirror reflection in daylight. They and ε are means over polarisations. The film is free-standing and has that mean ε, and the sunlight is AM1.5G. The sphere is far smaller than the wavelength, and a value for a range is a mean over photon energy. The dip is the lowest clear local minimum from 390 to 750 nm, and its place is only rough.", "r²SCAN puts the filled d bands of Au too high, so any transitions from them begin too low, in a true metal by some tenths of an eV.", "The lowest plasmon is taken as the first energy at which ε₁ rises through zero with an ε₂ under 2, or under 5 if that zero is sharp. The strongest peak of energy loss can lie far higher. Over 8 eV ε₁ often grazes zero, so the plasmon can be many eV wide, and another zero could have counted. Its energy hasn't been tested against measurement."], "caution": "The crystal's structure or ground state is in some doubt; see the notes after the results.", "structure": {"cell": {"a": 4.077, "c": 8.197}, "sites": [["Zr", "2a", 0, 0, 0], ["Rh", "2c", 0, 0.5, 0.25], ["Au", "2b", 0, 0, 0.5], ["Au", "2d", 0, 0.5, 0.75]], "relaxed_in": "r²SCAN", "starting_structure": "a calculated one from the Alexandria database"}, "values": {"unscreened_plasma_energy_of_free_electrons_eV": 4.37, "least_unscreened_plasma_energy_over_polarisations_eV": 4.1, "polarisation_of_plasmon_and_onset": "along c", "lowest_plasmon_eV": 11.34, "interband_onset_eV": 0.73, "reflectance_percent": {"450 nm": 53, "550 nm": 57, "633 nm": 52, "650 nm": 52}, "permittivity_at_633_nm": {"ε1": 15, "ε2": 24}, "dip_in_reflectance": {"wavelength_nm": 420, "reflectance_percent": 49}, "interband_ε2": {"0.5 eV": 0.45, "0.75 eV": 1.4, "1 eV": 6.4, "1.25 eV": 14, "1.5 eV": 29, "2 eV": 25, "3 eV": 19, "5 eV": 9.8}, "colour_CIELAB": {"L*": 80, "a*": -5, "b*": 3, "C*": 6}, "sunlight_absorbed_by_an_opaque_piece_percent": 47, "daylight_through_a_10_nm_film_percent": 14, "width_of_hyperbolic_range_eV": 0.04, "absorption_of_a_small_sphere_in_water_um2_per_um3": {"400 to 700 nm": 9.7, "700 to 1350 nm": 2.8}, "mean_interband_ε2_from_800_to_2500_nm": 9.8}, "ground_state": {"method": "r²SCAN", "program": "dft", "energy_above_hull_meV_per_atom": 11, "magnetic_order": "none"}, "notes_on_the_results": {"notes": ["The free electrons' plasma energy is 4.37 eV (4.1 across c and 4.9 along c). The plasmon is given for light polarised along c, where the crystal conducts best. That polarisation's ε₁ first rises through zero at 0.89 eV, but with an ε₂ of 5.8 that is too damped to count as a plasmon. The lowest zero that is sharp, or has little loss, is the plasmon at 11.34 eV.", "Up to 8 eV, the mean ε₂ of the transitions between bands has local peaks of 30 at 1.6 eV and 31 at 2.3 eV. For light polarised along c, the ε₂ of the transitions between bands first reaches 1 at 0.73 eV. A clear window, in which it stays under 1 just above the plasmon, is looked for only where the plasmon lies under 5 eV.", "At 633 nm, depending on the polarisation, it reflects 54% across c and 48% along c, a contrast of 5 points by the unrounded values.", "Between 0.5 and 5 eV, a small sphere of it in water absorbs with its most prominent peak at 0.69 eV, where its cross-section for each volume is 8.5 μm² per μm³ and ε is −2.9 + 6.1i for the polarisation that absorbs most. By 5 eV that cross-section has risen further, to 49. The sphere's plasmon needs ε₁ near −3.5 and a small ε₂.", "From 3.24 eV to 3.98 eV, ε₁ is negative for one polarisation and positive for another, and that is the widest of several such stretches. But to count as hyperbolic it has to be larger in size than ε₂ in both, and no such range is 0.05 eV wide. Within that stretch it comes nearest at 3.71 eV, where ε is −3.0 + 15i across c and 4.1 + 21i along c.", "The remaining notes are on the crystal's structure and ground state.", "Another structure of this formula, one built by analogy with a form of HfRhAu₂, in space group P4/nmm, lies 10 meV per atom below the crystal."]}, "run_times": {"this_property": ["r²SCAN single point with independent-particle optics (4 atoms, 864 k-points, 65 bands, k·p interpolation between the k-points): 49 s on 4 vCPUs (Intel Xeon)."]}}